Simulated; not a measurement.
{"formula": "CaSn5Se6", "space_group": "C2/m", "property": "electric field gradients and quadrupole couplings", "method": {"name": "r²SCAN+rVV10", "program": "dft", "known_error": "In our tests on 74 crystals, 83 quadrupole couplings of various elements lay typically 10% from the measured ones, and within 25% four times in five, though small ones can be far off."}, "notes": ["The gradients are for atoms at rest. Vzz is the tensor's principal value of largest size. A coupling is the size of eQVzz/h, for the isotope's tabulated quadrupole moment Q (Stone, IAEA, INDC(NDS)-0833, 2021). A site's number counts its element's sites in the structure's order.", "Spin–orbit coupling is left out, which can move the gradients at and beside Sn. In our tests it moved some heavy elements' by next to nothing, and Bi's in Bi₂Se₃ by over half."], "caution": "The crystal's structure or ground state is in some doubt; see the notes after the results.", "values": {"sites": {"Ca": {"Vzz_1e21_V_per_m2": 0.32, "asymmetry": 0.12, "Vzz_axis": "towards a neighbouring Se", "isotope": "43Ca", "quadrupole_coupling_size_MHz": 0.312, "highest_NQR_line_MHz": 0.067}, "Sn1": {"Vzz_1e21_V_per_m2": 4.59, "asymmetry": 0.17}, "Sn2": {"Vzz_1e21_V_per_m2": -0.56, "asymmetry": 0.62}, "Sn3": {"Vzz_1e21_V_per_m2": -2.12, "asymmetry": 0.08}, "Se1": {"Vzz_1e21_V_per_m2": -9.12, "asymmetry": 0.01}, "Se2": {"Vzz_1e21_V_per_m2": -10.6, "asymmetry": 0.13}}}, "structure": {"cell": {"a": 7.338, "b": 12.709, "c": 7.345, "beta": 109.46}, "sites": [["Ca", "2a", 0, 0, 0], ["Sn", "2d", 0, 0.5, 0.5], ["Sn", "4g", 0, 0.3305, 0], ["Sn", "4h", 0, 0.1631, 0.5], ["Se", "4i", 0.2458, 0, 0.7501], ["Se", "8j", 0.2461, 0.1648, 0.2457]], "relaxed_in": "r²SCAN+rVV10", "starting_structure": "a calculated one from the Alexandria database"}, "ground_state": {"method": "r²SCAN+rVV10", "program": "dft", "energy_above_hull_meV_per_atom": 54, "magnetic_order": "none"}, "notes_on_the_results": {"notes": ["The remaining notes are on the crystal's structure and ground state.", "In r²SCAN+rVV10, a gap as narrow as this crystal's is often half the real one, or less."]}, "run_times": {"this_property": ["r²SCAN+rVV10 single point with electric field gradients (12 atoms, 5×5×5 k-mesh): 17 s on 16 vCPUs (AMD EPYC)."]}}